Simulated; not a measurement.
{"formula": "RbNa2Ge17", "space_group": "Fd-3m", "property": "electric field gradients and quadrupole couplings", "method": {"name": "r²SCAN", "program": "dft", "known_error": "In our tests on 74 crystals, 83 quadrupole couplings of various elements lay typically 10% from the measured ones, and within 25% four times in five, though small ones can be far off."}, "notes": ["The gradients are for atoms at rest. Vzz is the tensor's principal value of largest size. A coupling is the size of eQVzz/h, for the isotope's tabulated quadrupole moment Q (Stone, IAEA, INDC(NDS)-0833, 2021). A site's number counts its element's sites in the structure's order."], "caution": "Some of these results are doubtful; see the notes after them.", "structure": {"origin_choice": 2, "cell": {"a": 15.536}, "sites": [["Rb", "8a", 0.125, 0.125, 0.125], ["Na", "16d", 0.5, 0.5, 0.5], ["Ge", "8b", 0.375, 0.375, 0.375], ["Ge", "32e", 0.2825, 0.2825, 0.2825], ["Ge", "96g", 0.0676, 0.0676, 0.8703]], "relaxed_in": "r²SCAN", "starting_structure": "a measured one from the Crystallography Open Database"}, "values": {"sites": {"Rb": {"Vzz_1e21_V_per_m2": 0.0}, "Na": {"Vzz_1e21_V_per_m2": -0.04, "asymmetry": 0.0, "Vzz_axis": "along ⟨111⟩ (towards a neighbouring Ge)", "isotope": "23Na", "quadrupole_coupling_size_MHz": 0.101, "highest_NQR_line_MHz": 0.051}, "Ge1": {"Vzz_1e21_V_per_m2": 0.0}, "Ge2": {"Vzz_1e21_V_per_m2": 0.54, "asymmetry": 0.0, "isotope": "73Ge", "quadrupole_coupling_size_MHz": 2.56, "highest_NQR_line_MHz": 0.427}, "Ge3": {"Vzz_1e21_V_per_m2": 0.73, "asymmetry": 0.15, "isotope": "73Ge", "quadrupole_coupling_size_MHz": 3.44, "highest_NQR_line_MHz": 0.573}}}, "ground_state": {"method": "r²SCAN", "program": "dft", "energy_above_hull_meV_per_atom": 11, "magnetic_order": "none"}, "notes_on_the_results": {"notes": ["At Na, a coarser mesh of k-points changes the gradient by 40%.", "Among the atoms of Na, Vzz lies along 4 different directions.", "At Ge2 and Ge3, a coarser mesh of k-points may change the gradient by up to a quarter, or by 0.04 × 10²¹ V/m² where it is small.", "The remaining notes are on the crystal's structure and ground state.", "The ground state's Fermi level lies about 1.3 eV above a gap of about 0.4 eV, with 6 electrons between them for every 40 atoms."]}, "run_times": {"this_property": ["r²SCAN single point with electric field gradients, 2 runs (40 atoms): 11 s (4×4×4 k-mesh) and 26 s (5×5×5 k-mesh) on 16 vCPUs."]}}